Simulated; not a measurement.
{"formula": "Sr2MgRh4Bi3", "space_group": "P-4m2", "property": "relaxed structure and formation energy", "method": {"name": "r²SCAN", "program": "dft", "known_error": "On compounds other than oxides and halides in our tests, it missed measured formation enthalpies by 0.06 eV per atom and volumes by 1.6% on average. Its competing phases and elements may have used any of our builds. Put on one zero, their energies agreed within 0.13 meV per atom in nine of ten, but about one magnetic run in fifty ended in another state."}, "notes": ["A learned potential took the relaxation's first steps, and DFT finished it. No distortion of lower symmetry was looked for, except any that an order of spins or orbitals brings, so the crystal may be unstable against one.", "The values with spin–orbit coupling rest on a further run, with no atom moved. All the others leave it out. In our tests on four compounds of Pb, formation energies lay 0.12 eV per atom below measured enthalpies on average without the coupling, and 0.03 below with it.", "The hull is built from a list of measured and predicted phases of these elements, in the same method. Most of those were relaxed by a learned potential and then loosely by DFT, which in a few left the potential's cell as it was.", "In our tests the cohesive energies of 22 transition metals missed by 0.4 eV per atom on average, and a compound carries its elements' errors in proportion.", "Without spin–orbit coupling, which lowers free atoms of Tl, Pb, Bi and Po, the cohesive energy is too high.", "The states at the Fermi level are averaged over about 0.1 eV.", "A label such as Rh1 counts that element's sites, in the structure's order.", "Our list of phases has no other structure of this formula, so none was compared."], "values": {"formation_energy_eV_per_atom": -0.503, "energy_above_hull_meV_per_atom": 62, "cohesive_energy_eV_per_atom": 3.89, "band_gap_eV": 0.0, "states_at_fermi_level_per_eV_per_atom": 0.61, "unenhanced_sommerfeld_coefficient_mJ_per_K2_per_mol_of_atoms": 1.44, "density_g_per_cm3": 8.95, "volume_Å3_per_atom": 22.96, "magnetic_order": "none", "formation_energy_with_spin_orbit_eV_per_atom": -0.462, "band_gap_with_spin_orbit_eV": 0.0, "states_at_fermi_level_with_spin_orbit_per_eV_per_atom": 0.6, "dimensions_of_bonding": 3, "is_polar": false, "nearest_neighbours_Å": {"Rh–Bi": 2.68, "Mg–Rh": 2.7, "Sr–Rh": 3.44}, "neighbours": {"Sr": "8 Rh (4 at 3.44 and 4 at 3.64 Å), 6 Bi (4 at 3.45 and 2 at 3.62 Å) and 2 Mg at 3.62 Å", "Mg": "4 Rh at 2.70 Å, 4 Bi at 3.17 Å and 4 Sr at 3.62 Å [distorted cuboctahedron]", "Rh1 and Rh2": "4 Bi at 2.71 Å, 4 Rh at 3.17 Å and 4 Sr at 3.64 Å", "Rh3": "3 Bi (1 at 2.68 and 2 at 2.70 Å), 2 Mg at 2.70 Å and 4 Sr at 3.44 Å", "Bi1": "4 Rh at 2.70 Å, 4 Mg at 3.17 Å and 4 Sr at 3.62 Å [distorted cuboctahedron]", "Bi2": "5 Rh (1 at 2.68 and 4 at 2.71 Å) and 4 Sr at 3.45 Å"}, "lowest_mixture_of_other_formulas": [{"formula": "Sr4Bi3", "space_group": "Pbam", "share_of_atoms": 0.35, "formation_energy_eV_per_atom": -1.114, "structure_is_by_analogy": true}, {"formula": "RhBi", "space_group": "P6_3/mmc", "share_of_atoms": 0.25, "formation_energy_eV_per_atom": -0.192, "structure_is_from": "the Materials Project"}, {"formula": "MgRh7", "space_group": "Fm-3m", "share_of_atoms": 0.2, "formation_energy_eV_per_atom": -0.15, "structure_is_from": "Alexandria"}, {"formula": "Mg3Rh4Bi", "space_group": "Im-3m", "share_of_atoms": 0.2, "formation_energy_eV_per_atom": -0.487, "structure_is_from": "our own calculations"}], "energy_above_that_mixture_meV_per_atom": 62}, "structure": {"cell": {"a": 4.49, "c": 11.392}, "sites": [["Sr", "2g", 0, 0.5, 0.2489], ["Mg", "1a", 0, 0, 0], ["Rh", "1c", 0.5, 0.5, 0.5], ["Rh", "1d", 0, 0, 0.5], ["Rh", "2g", 0, 0.5, 0.868], ["Bi", "1b", 0.5, 0.5, 0], ["Bi", "2g", 0, 0.5, 0.6328]], "relaxed_in": "r²SCAN", "before_relaxation": {"source": "a calculated one from the Alexandria database", "space_group": "P-4m2", "cell": {"a": 4.497, "c": 11.615}, "sites": [["Sr", "2g", 0, 0.5, 0.2484], ["Mg", "1a", 0, 0, 0], ["Rh", "1c", 0.5, 0.5, 0.5], ["Rh", "1d", 0, 0, 0.5], ["Rh", "2g", 0, 0.5, 0.8666], ["Bi", "1b", 0.5, 0.5, 0], ["Bi", "2g", 0, 0.5, 0.633]]}}, "notes_on_the_results": {"notes": ["The formation energy is relative to fcc Sr (ferromagnetic in r²SCAN, unlike the real metal; the moments lower that metal by about 8 meV per Sr atom), hcp Mg, fcc Rh and rhombohedral Bi.", "The Sr₄Bi₃ in the mixture lies 25 meV per atom below a measured form, which is in space group I-43d (COD 4344124).", "No lower state came from starting with parallel or opposed spins."]}, "run_times": {"relaxation_and_ground_state": ["The learned potential PET-MAD, first guess at the structure, which DFT may not use (10 atoms): 11 s on 4 vCPUs (Intel Xeon).", "r²SCAN single point, 8 runs: from 12 s (10 atoms, 128 k-points, light settings) to 51 s (20 atoms, 64 k-points, spin-polarised, light settings) on 4 vCPUs (AMD EPYC), summing to 3.3 min.", "r²SCAN single point, 2 runs (20 atoms, 64 k-points, spin-polarised, light settings): 20 to 21 s each on 16 vCPUs (AMD EPYC).", "r²SCAN relaxation, 2 runs (10 atoms, 5 steps): 10 s (196 k-points) and 18 s (384 k-points) on 16 vCPUs (AMD EPYC).", "r²SCAN single point with band energies (10 atoms, 196 k-points, bands at 121 k-points): 16 s on 16 vCPUs (AMD EPYC).", "r²SCAN single point with density of states (10 atoms, 147 k-points, 1,176-point k-mesh for the density of states): 17 s on 16 vCPUs (AMD EPYC).", "r²SCAN+SOC single point with density of states (10 atoms, 147 k-points, 1,176-point k-mesh for the density of states): 46 s on 16 vCPUs (AMD EPYC).", "Together these used 53 vCPU-minutes."]}}